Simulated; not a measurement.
{"formula": "Cd3BeS4", "space_group": "P-43m", "property": "point defect", "of": {"defect": "F on S's site"}, "method": {"name": "HSE06 supercell at one k-point, with the atoms held where r²SCAN left them after a search in PBEsol, and corrected for its size", "program": "VASP 6.6.1, with our DFT code for the band gap and the permittivities, and pydefect 0.10.1 for the correction"}, "notes": ["Only the nearest neighbours are listed, so longer bonds may be left out.", "The remaining notes are on the crystal's structure and ground state.", "The gap in r²SCAN is typically 20 to 30% too narrow, by our tests."], "caution": "Some of these results are doubtful; see the notes after them.", "structure": {"cell": {"a": 5.616}, "sites": [["Cd", "3c", 0, 0.5, 0.5], ["Be", "1a", 0, 0, 0], ["S", "4e", 0.2216, 0.2216, 0.2216]], "relaxed_in": "r²SCAN", "starting_structure": "a calculated one from the Alexandria database"}, "values": {"host_band_gap_eV": 2.76, "stable_charges": [1, -1], "transition_levels": [{"charges": "+1/-1", "above_valence_band_eV": 1.89, "below_conduction_band_eV": 0.87}]}, "ground_state": {"method": "r²SCAN", "program": "our DFT code", "energy_above_hull_meV_per_atom": 51, "magnetic_order": "none"}, "notes_on_the_results": {"notes": ["Charges from +1 to −3 were calculated, in a supercell of 48 atoms whose images lie 9.7 Å apart. There, at one mean-value k-point, away from Γ, VASP relaxed 20 defect structures with PBEsol, and then, with r²SCAN, the best at each charge that the defect held. A relaxation stops, often at its first step in the second functional, once it is predicted to gain under 4 meV more in the first or 8 meV in the second, and that gain is counted. One that runs out of steps may have up to 50 meV left. The size correction (after Kumagai and Oba) uses a static permittivity of 9.0.", "VASP then ran HSE06 on four of the defect's structures and on the perfect cell, with the atoms held. Those are the states that were stable in r²SCAN or might become so, and the hybrid hasn't tested any other charge. The valence-band top is the perfect cell's highest level, moved by r²SCAN's step from its k-point to the true top, and the gap of 2.8 eV is HSE06's by our DFT code.", "As the Fermi level rises through the gap, the defect's charge goes from +1 to −1. (+1/−1) lies 1.89 eV above the valence-band top and 0.87 eV below the conduction-band bottom. It takes more than one electron at once (negative U), and there the charge 0 lies 0.31 eV higher.", "Counting from the valence-band top, the study from r²SCAN's energies, in the same gap, has (+1/−1) at 1.75 eV.", "At a charge of +1, it has 1 Be at 1.49 Å, where S had 1 Be at 2.16 Å and 3 Cd at 2.54 Å (of which 3 Cd are now 3.05 to 3.11 Å away), and lies 0.5 Å off the site. At a charge of −1, it has 1 Be at 1.48 Å and 1 Cd at 2.72 Å, where S had 1 Be at 2.16 Å and 3 Cd at 2.54 Å (of which 2 Cd are now 2.74 Å away), and lies 0.9 Å off the site.", "HSE06 often makes so wide a gap too narrow, by a few tenths of an eV or, in the widest, by over 2 eV, so levels may lie further from one edge or both than is given, and one just inside the true gap may be missed."], "on_the_method": {"known_error": "Twenty donors' levels were 0.13 eV from measured ones on average, but the eight deeper than 0.1 eV were 0.3 off and the worst 1.2."}}, "run_times": {"this_property": ["Our DFT code, r²SCAN single point (8 atoms, 54 k-points): 6 s on 4 vCPUs (AMD EPYC).", "Our DFT code, HSE06 single point with band energies (8 atoms, 54 k-points, bands at 2 k-points): 23 s on 16 vCPUs (AMD EPYC).", "Our DFT code, r²SCAN single point with band energies (8 atoms, 5×5×5 k-mesh, bands at 4 k-points): 6 s on 4 vCPUs (AMD EPYC).", "Our DFT code, r²SCAN DFPT Γ-point phonons, permittivity and Born charges with their ground state (8 atoms, 5×5×5 k-mesh, further k-points of its own for the field's response): 24 s on 16 vCPUs (AMD EPYC).", "pydefect, finite-size charge corrections, 27 runs: 2 to 3 s each on 4 vCPUs (AMD EPYC), summing to 57 s.", "Its runs, timed or not, include those on the perfect crystal, and the semilocal search for the defect's structures."]}}